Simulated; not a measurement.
{"formula": "ScGeMoO6", "space_group": "P4_2nm", "property": "magnetic ground state among collinear orders", "method": {"name": "r²SCAN+U (U = 2.7 eV on Mo)", "program": "dft", "known_error": "On oxides and halides with a U in our tests, it told rightly whether a magnet has a net moment or is an antiferromagnet in 158 of 184, missed measured ordered moments by 0.3 μB on average, and gave an order to 10 of 11 that really have none. Its competing phases and elements may have used one too. Put on one zero, their energies agreed within 0.13 meV per atom in nine of ten, but about one magnetic run in fifty ended in another state."}, "notes": ["The moments are spins alone, and a site's is that within a sphere whose radius is about 0.4 of its atom's shortest bond. That holds only a third to three quarters of a 4d or 5d ion's spin.", "The gap in r²SCAN+U may be too narrow, but a U on Mo or W can also open a gap in a crystal that is really a metal.", "A U can give moments to a compound with one d electron that really has none, as it does the metal SrVO₃, and VO₂, whose ions really pair."], "caution": "Some of these results are doubtful; see the notes after them.", "values": {"magnetic_order": "antiferromagnetic", "kind_of_order_is_decided_in_this_method": true, "net_moment_μB_per_formula_unit": 0.0, "site_moments_μB": {"Mo": [0.55, -0.55]}, "list_of_orders": [{"order": "the ground state's order (spins opposed in none of the Mo–Mo pairs at 4.59 Å and all at 5.63 Å)", "energy_meV_per_magnetic_atom": -6.7}, {"order": "spins opposed in all of the Mo–Mo pairs at 4.59 Å and half at 5.63 Å", "energy_meV_per_magnetic_atom": -6.2}, {"order": "spins opposed in half of the Mo–Mo pairs at 4.59 Å and half at 5.63 Å", "energy_meV_per_magnetic_atom": -3.7}, {"order": "spins opposed in none of the Mo–Mo pairs at 4.59 Å and half at 5.63 Å", "energy_meV_per_magnetic_atom": -3.4}, {"order": "parallel spins", "energy_meV_per_magnetic_atom": 0}]}, "structure": {"cell": {"a": 4.59, "c": 9.198}, "sites": [["Sc", "2a", 0, 0, 0], ["Ge", "2a", 0, 0, 0.3373], ["Mo", "2a", 0, 0, 0.6687], ["O", "4c", 0.1839, 0.1839, 0.4988], ["O", "4c", 0.2036, 0.2036, 0.1845], ["O", "4c", 0.2101, 0.2101, 0.8319]], "relaxed_in": "r²SCAN+U (U = 2.7 eV on Mo)", "starting_structure": "a calculated one from the Alexandria database"}, "ground_state": {"method": "r²SCAN+U", "program": "dft", "energy_above_hull_meV_per_atom": 51}, "notes_on_the_results": {"notes": ["By their coarse meshes of k-points, the list's energies can be several meV off.", "Spins are parallel out to 4.59 Å, and opposed in all of the Mo–Mo pairs at 5.63 Å and in none at 6.49 Å. The spins form alternating (001) layers, 4.6 Å apart.", "This is the lowest state found from eight collinear starts. The list's distances and energies, per Mo, are from rougher runs with fewer k-points, on the structure relaxed from parallel spins. With the full k-points, and relaxed only where that promised a gain, this state lies 6.7 meV per Mo below parallel spins. Relaxing this order promised next to no gain, so its structure is the one to which the parallel start relaxed. The list leaves out further states, from −0.1 up.", "The electrons with a U may settle in several states, and this is the lowest that a search found in this cell."]}}